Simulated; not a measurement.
{"formula": "NaInSnSe4", "space_group": "I-4", "property": "refractive index and optical absorption", "method": {"name": "r²SCAN+rVV10 by independent particles, moved to HSE06's gap, without excitons, local fields, phonons or spin–orbit coupling", "program": "dft", "known_error": "In our tests on 54 crystals with direct gaps over 1.2 eV, it missed the refractive index measured below the gap by 3% on average, while Abbe numbers were about a quarter too high, and absorption near the edge was often only half the measured."}, "notes": ["The onsets share the error of HSE06's gap. In our tests on 150 semiconductors to which it gave 1 to 4 eV, HSE06 missed the measured gap by 0.3 eV on average, and was up to about 1 eV too narrow in ionic ones.", "The remaining notes are on the crystal's structure and ground state.", "The gap in r²SCAN+rVV10 is typically 20 to 30% too narrow, by our tests."], "caution": "Some of these results are doubtful; see the notes after them.", "structure": {"cell": {"a": 6.668, "c": 9.655}, "sites": [["Na", "2a", 0, 0, 0], ["In", "2b", 0, 0, 0.5], ["Sn", "2c", 0, 0.5, 0.25], ["Se", "8g", 0.2277, 0.2366, 0.3571]], "relaxed_in": "r²SCAN+rVV10", "starting_structure": "a calculated one, made by putting other elements into a structure from the Materials Project or the Crystallography Open Database and relaxing it with the learned potential PET-OMat"}, "values": {"refractive_index_at_long_wavelengths": 2.37, "electronic_permittivity": 5.63, "refractive_index_at_589_nm": 2.58, "refractive_index_at_589_nm_by_polarisation": {"across c": 2.64, "along c": 2.46}, "birefringence_at_long_wavelengths": 0.171, "birefringence_at_589_nm": 0.178, "abbe_number": null, "onset_of_direct_absorption_at_1_per_μm_eV": 2.56, "onset_above_band_gap_eV": 0.09, "onset_of_direct_absorption_at_10_per_μm_eV": 3.17, "direct_absorption_at_589_nm_per_μm": 0, "efficiency_of_an_ideal_solar_cell_0.5_μm_thick_by_direct_absorption_percent": 11.0}, "ground_state": {"method": "r²SCAN+rVV10", "program": "dft", "energy_above_hull_meV_per_atom": 51, "magnetic_order": "none"}, "notes_on_the_results": {"notes": ["Every transition is moved up by 0.52 eV, which makes the least direct gap 2.47 eV, as in HSE06. That is also its band gap.", "The transition across r²SCAN+rVV10's least direct gap, at Γ, is allowed: its Kane energy 2|p|²/m is 1.82 eV, as a mean over polarisations (0.00 across c and 5.4 along c).", "Some polarisation reaches 1 per μm at 2.48 eV, and at 2.72 eV all of them do, a spread of 0.24 eV. By axis, it is first reached at 2.72 eV across c and 2.48 eV along c.", "Up to 9 eV, the mean ε₂, smoothed by 0.1 eV, has peaks of 4.7 at 3.4 eV, 6.7 at 4.3 eV, 9.0 at 5.2 eV and 8.6 at 6.0 eV.", "The mean index rises by 0.2416 from 656 to 486 nm, for an Abbe number of 6.5, which doesn't count, since the crystal absorbs at or near those wavelengths.", "Sunlight (AM1.5G) offers 6.6 mA/cm² above the band gap of 2.47 eV, of which a film 500 nm thick on a mirror, with no reflection at its front, absorbs 5.5. With only the radiative loss of a perfect absorber with that gap, a film's efficiency would be 11.0%.", "Spin–orbit coupling, which is left out, narrows the least direct gap by 0.09 eV, and may move the onsets by as much."]}, "run_times": {"this_property": ["HSE06 single point (7 atoms, 4×4×4 k-mesh): 8 s on 16 vCPUs (AMD EPYC).", "r²SCAN+rVV10 single point with independent-particle optics (7 atoms, 75 k-points, 88 bands, k·p interpolation between the k-points): 40 s on 4 vCPUs (Intel Xeon).", "r²SCAN+rVV10 single point with independent-particle optics (7 atoms, 75 k-points, 1 k-point for the optics, 14 empty bands): 25 s on 4 vCPUs (Intel Xeon).", "Together these used 6.5 vCPU-minutes."]}}